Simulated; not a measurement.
{"formula": "Y3Ga4Ge2", "space_group": "P-62m", "property": "relaxed structure and formation energy", "method": {"name": "r²SCAN", "program": "dft", "known_error": "On alloys and other crystals with few anions or none in our tests, it missed measured formation enthalpies by 0.05 eV per atom and volumes by 1.5% on average. Its competing phases and elements may have used any of our builds. Put on one zero, their energies agreed within 0.13 meV per atom in nine of ten, but about one magnetic run in fifty ended in another state."}, "notes": ["A learned potential took the relaxation's first steps, and DFT finished it. No distortion of lower symmetry was looked for, except any that an order of spins or orbitals brings, so the crystal may be unstable against one.", "The hull is built from a list of measured and predicted phases of these elements, in the same method. Most of those were relaxed by a learned potential and then loosely by DFT, which in a few left the potential's cell as it was.", "In our tests the cohesive energies of 22 transition metals missed by 0.4 eV per atom on average, and a compound carries its elements' errors in proportion.", "The states at the Fermi level are averaged over about 0.1 eV.", "A label such as Ga1 counts that element's sites, in the structure's order.", "The formation energy is relative to hcp Y (ferromagnetic in r²SCAN, unlike the real metal; the moments lower that metal by about 40 meV per Y atom), α-Ga and diamond Ge."], "values": {"formation_energy_eV_per_atom": -0.651, "energy_above_hull_meV_per_atom": 99, "cohesive_energy_eV_per_atom": 4.15, "band_gap_eV": 0.0, "states_at_fermi_level_per_eV_per_atom": 0.38, "unenhanced_sommerfeld_coefficient_mJ_per_K2_per_mol_of_atoms": 0.89, "density_g_per_cm3": 6.28, "volume_Å3_per_atom": 20.31, "magnetic_order": "none", "dimensions_of_bonding": 3, "is_polar": false, "nearest_neighbours_Å": {"Ga–Ge": 2.69, "Ga–Ga": 2.78, "Y–Ga": 2.78}, "neighbours": {"Y": "7 Ga (1 at 2.78, 4 at 3.21 and 2 at 3.25 Å) and 4 Ge at 3.02 Å", "Ga1": "6 Ga at 2.78 Å and 3 Y at 2.78 Å", "Ga2": "2 Ge at 2.69 Å, 4 Ga (2 at 2.78 and 2 at 3.22 Å) and 6 Y (4 at 3.21 and 2 at 3.25 Å)", "Ge": "3 Ga at 2.69 Å and 6 Y at 3.02 Å"}, "shortest_distances_of_other_pairs_Å": {"Y–Y": 3.83}, "lowest_mixture_of_other_formulas": [{"formula": "Y2Ga3Ge", "space_group": "Pmm2", "share_of_atoms": 0.833, "formation_energy_eV_per_atom": -0.758, "structure_is_from": "Alexandria"}, {"formula": "Y4Ga2Ge5", "space_group": "P2/m", "share_of_atoms": 0.153, "formation_energy_eV_per_atom": -0.778, "structure_is_from": "Alexandria"}, {"formula": "Ge", "share_of_atoms": 0.014}], "energy_above_that_mixture_meV_per_atom": 99}, "structure": {"cell": {"a": 7.153, "c": 4.125}, "sites": [["Y", "3f", 0.3891, 0, 0], ["Ga", "1a", 0, 0, 0], ["Ga", "3g", 0.7402, 0, 0.5], ["Ge", "2d", "1/3", "2/3", 0.5]], "relaxed_in": "r²SCAN", "before_relaxation": {"source": "a calculated one from the Alexandria database", "space_group": "P-62m", "cell": {"a": 7.228, "c": 4.126}, "sites": [["Y", "3f", 0.39, 0, 0], ["Ga", "1a", 0, 0, 0], ["Ga", "3g", 0.7396, 0, 0.5], ["Ge", "2d", "1/3", "2/3", 0.5]]}}, "notes_on_the_results": {"notes": ["Another structure of this formula, one from Alexandria in space group C2/m, lies 99 meV per atom below the crystal. That structure has a formation energy of −0.750 eV per atom and 20.8 Å³ per atom, and is listed with 9 atoms in its primitive cell. On its own mesh of k-points, that structure's gap is zero in r²SCAN.", "No lower state came from starting with parallel or opposed spins."]}, "run_times": {"relaxation_and_ground_state": ["The learned potential PET-MAD, first guess at the structure, which DFT may not use (9 atoms): 11 s on 4 vCPUs (AMD EPYC).", "r²SCAN single point, 11 runs: from 12 s (9 atoms, 225 k-points, light settings) to 52 s (9 atoms, 225 k-points, spin-polarised, light settings) on 4 vCPUs (Intel Xeon), summing to 5.2 min.", "r²SCAN single point, 3 runs (18 atoms, spin-polarised, light settings): from 9 s (180 k-points) to 24 s (5×5×5 k-mesh) on 16 vCPUs, summing to 42 s.", "r²SCAN relaxation (9 atoms, 243 k-points, 5 steps): 27 s on 4 vCPUs (Intel Xeon).", "r²SCAN single point with band energies (9 atoms, 360 k-points, bands at 120 k-points): 8 s on 16 vCPUs (AMD EPYC).", "Together these used 36 vCPU-minutes."]}}